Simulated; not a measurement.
{"formula": "MgZrZnIn", "space_group": "Pmmm", "property": "optical response and colour of a metal", "method": {"name": "r²SCAN", "program": "dft", "known_error": "In our tests on 21 metals, its reflectance near 633 nm missed the measured one by 4 percentage points in the median, but by 19 to 28 in copper, TiN and AuAl₂, and in an earlier test by 38 in VN."}, "notes": ["The spectrum is that of independent particles, without local fields or spin–orbit coupling. The free electrons' damping isn't calculated, but taken as 0.1 eV. The transitions between bands are smeared by 0.1 eV, and their lifetimes, which would smooth peaks and dips, are left out.", "A reflectance is a flat surface's at normal incidence, and the colour is that of its mirror reflection in daylight. They and ε are means over polarisations. The film is free-standing and has that mean ε, and the sunlight is AM1.5G. The sphere is far smaller than the wavelength, and a value for a range is a mean over photon energy.", "The lowest plasmon is taken as the first energy at which ε₁ rises through zero with an ε₂ under 2, or under 5 if that zero is sharp. The strongest peak of energy loss can lie far higher. Over 8 eV ε₁ often grazes zero, so the plasmon can be many eV wide, and another zero could have counted. Its energy hasn't been tested against measurement."], "values": {"unscreened_plasma_energy_of_free_electrons_eV": 4.4, "least_unscreened_plasma_energy_over_polarisations_eV": 4.31, "polarisation_of_plasmon_and_onset": "none, as they are those of the mean ε", "lowest_plasmon_eV": 13.47, "interband_onset_eV": null, "reflectance_percent": {"450 nm": 45, "550 nm": 50, "633 nm": 49, "650 nm": 48}, "permittivity_at_633_nm": {"ε1": 5.2, "ε2": 17}, "interband_ε2": {"0.5 eV": 27, "0.75 eV": 25, "1 eV": 20, "1.25 eV": 18, "1.5 eV": 17, "2 eV": 17, "3 eV": 15, "5 eV": 13}, "colour_CIELAB": {"L*": 76, "a*": -2, "b*": 4, "C*": 4}, "sunlight_absorbed_by_an_opaque_piece_percent": 48, "daylight_through_a_10_nm_film_percent": 26, "width_of_hyperbolic_range_eV": 0.0, "absorption_of_a_small_sphere_in_water_um2_per_um3": {"400 to 700 nm": 14, "700 to 1350 nm": 6.8}, "mean_interband_ε2_from_800_to_2500_nm": 21}, "structure": {"cell": {"a": 4.175, "b": 4.326, "c": 4.336}, "sites": [["Mg", "1a", 0, 0, 0], ["Zr", "1g", 0, 0.5, 0.5], ["Zn", "1f", 0.5, 0.5, 0], ["In", "1d", 0.5, 0, 0.5]], "relaxed_in": "r²SCAN", "starting_structure": "a calculated one from the Alexandria database"}, "ground_state": {"method": "r²SCAN", "program": "dft", "energy_above_hull_meV_per_atom": 24, "magnetic_order": "none"}, "notes_on_the_results": {"notes": ["The free electrons' plasma energy is 4.40 eV (4.5 along a, 4.3 along b and 4.4 along c). The mean ε₁ first rises through zero at 1.23 eV, but with an ε₂ of 19 that is too damped to count as a plasmon. The lowest zero that is sharp, or has little loss, is the plasmon at 13.47 eV.", "The mean ε₂ of the transitions between bands is already over 1 at 0.3 eV, the lowest energy that is looked at, so no onset is given. A clear window, in which it stays under 1 just above the plasmon, is looked for only where the plasmon lies under 5 eV.", "At 633 nm, by axis, ε is −3.5 + 17i along a, 8.7 + 20i along b and 10 + 13i along c. Depending on the polarisation, it reflects 55% along a, 49% along b and 41% along c, a contrast of 14 points.", "The absorption of a small sphere of it in water has no strong, clear peak between 0.5 and 5 eV, but rises to 40 μm² per μm³ by 5 eV. The sphere's plasmon needs ε₁ near −3.5 and a small ε₂.", "From 1.10 eV to 2.64 eV, ε₁ is negative for one polarisation and positive for another, and that is the widest of several such stretches. But to count as hyperbolic it has to be larger in size than ε₂ in both, and no such range is 0.05 eV wide. Within that stretch it comes nearest at 2.28 eV, where ε is −3.2 + 13i along a, 3.0 + 20i along b and 9.5 + 17i along c."]}, "run_times": {"this_property": ["r²SCAN single point with independent-particle optics (4 atoms, 686 k-points, 54 bands, k·p interpolation between the k-points): 46 s on 4 vCPUs (AMD EPYC)."]}}